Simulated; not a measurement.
{"series": "Capture at the levels of v_O in zircon, ZrSiO₄", "what_changes": "the charge", "about": "These values are gathered from the members' own records, and the series may have further members that aren't given here. A pair of members is compared in the methods that have both. The methods disagree on it if two put it in opposite orders, each by more than any stated margin, and it's otherwise too close to tell if one is within that margin. Signs are counted likewise. A percentage is null where the mean size is within the margin. Agreement between methods doesn't show that they're right.", "quantities": [{"quantity": "the level above the valence band, in eV", "methods_and_checks": ["DFT, in supercells of 120 to 224 sites, with the screened hybrid HSE06, r²SCAN with 1/ε∞ of exact exchange (DD-r²SCAN), the middle-range hybrid HISS and plain r²SCAN. Each has its own band edges and its own curves, along the line between the two charges' minima. A small v is a vacancy. HSE06's levels passed their lab check, missing 55 measured ones, mostly in Si, Ge and GaN, by 0.13 eV on average (10% of the gap), while HISS's and r²SCAN's failed it. HSE06's differences within a host missed by 0.14 eV, nearly their own mean size, its only three in oxides were about 0.4 eV too shallow, and no gate oxide or silicon nitride was checked."], "members": [{"member": "(+2/+1)", "note": "+1 is never the stable charge. Its own record has further notes.", "HSE06": 3.73, "DD-r²SCAN": 4.32, "HISS": 4.41, "r²SCAN": 2.68}, {"member": "(+1/0)", "note": "+1 is never the stable charge.", "HSE06": 3.04, "DD-r²SCAN": 3.84, "HISS": 3.78, "r²SCAN": 2.24}, {"member": "(0/-1)", "HSE06": 5.89, "DD-r²SCAN": 6.53, "HISS": 6.51, "r²SCAN": 5.04}, {"member": "(-1/-2)", "note": "Its own record has further notes.", "HSE06": 5.92, "DD-r²SCAN": 6.73, "HISS": 6.73, "r²SCAN": 5.14}], "agreement": {"margin": 0.03, "all methods": {"on_each_member's_sign": {"agree": 4, "disagree": 0}, "on_each_pair's_order": {"agree": 5, "disagree": 0}}, "DD-r²SCAN against HSE06": {"on_each_member's_sign": {"agree": 4, "disagree": 0}, "on_each_pair's_order": {"agree": 5, "disagree": 0}, "mean_difference": 0.71, "mean_absolute_difference_as_percent_of_the_mean_size": 15.3, "mean_absolute_difference_in_changes_between_members_as_percent_of_their_mean_size": 7.6}, "HISS against HSE06": {"on_each_member's_sign": {"agree": 4, "disagree": 0}, "on_each_pair's_order": {"agree": 5, "disagree": 0}, "mean_difference": 0.713, "mean_absolute_difference_as_percent_of_the_mean_size": 15.3, "mean_absolute_difference_in_changes_between_members_as_percent_of_their_mean_size": 5.8}, "r²SCAN against HSE06": {"on_each_member's_sign": {"agree": 4, "disagree": 0}, "on_each_pair's_order": {"agree": 5, "disagree": 0}, "mean_difference": -0.87, "mean_absolute_difference_as_percent_of_the_mean_size": 18.7, "mean_absolute_difference_in_changes_between_members_as_percent_of_their_mean_size": 8.0}}}, {"quantity": "the mean of the two charges' relaxation energies, in eV", "methods_and_checks": ["DFT, in supercells of 120 to 224 sites, with the screened hybrid HSE06, r²SCAN with 1/ε∞ of exact exchange (DD-r²SCAN), the middle-range hybrid HISS and plain r²SCAN. Each has its own band edges and its own curves, along the line between the two charges' minima. A small v is a vacancy. These missed their lab check: 20 in HSE06, mostly in GaN, were too large by 0.17 eV on average (53% of their mean), as an offset and not a factor, though changes within a host were good to 28%."], "members": [{"member": "(+2/+1)", "note": "+1 is never the stable charge. Its own record has further notes.", "HSE06": 2.18, "DD-r²SCAN": 2.26, "HISS": 2.31, "r²SCAN": 2.09}, {"member": "(+1/0)", "note": "+1 is never the stable charge.", "HSE06": 1.38, "DD-r²SCAN": 1.43, "HISS": 1.48, "r²SCAN": 1.29}, {"member": "(0/-1)", "note": "HSE06's and r²SCAN's rest on an extended curve.", "HSE06": 0.8, "DD-r²SCAN": 0.88, "HISS": 0.9, "r²SCAN": 0.66}, {"member": "(-1/-2)", "note": "Its own record has further notes. r²SCAN's rests on an extended curve.", "HSE06": 0.95, "DD-r²SCAN": 1.01, "HISS": 1.05, "r²SCAN": 0.82}], "agreement": {"margin": 0.03, "all methods": {"on_each_member's_sign": {"agree": 4, "disagree": 0}, "on_each_pair's_order": {"agree": 6, "disagree": 0}}, "DD-r²SCAN against HSE06": {"on_each_member's_sign": {"agree": 4, "disagree": 0}, "on_each_pair's_order": {"agree": 6, "disagree": 0}, "mean_difference": 0.0675, "mean_absolute_difference_as_percent_of_the_mean_size": 5.1, "mean_absolute_difference_in_changes_between_members_as_percent_of_their_mean_size": 2.4}, "HISS against HSE06": {"on_each_member's_sign": {"agree": 4, "disagree": 0}, "on_each_pair's_order": {"agree": 6, "disagree": 0}, "mean_difference": 0.108, "mean_absolute_difference_as_percent_of_the_mean_size": 8.1}, "r²SCAN against HSE06": {"on_each_member's_sign": {"agree": 4, "disagree": 0}, "on_each_pair's_order": {"agree": 6, "disagree": 0}, "mean_difference": -0.113, "mean_absolute_difference_as_percent_of_the_mean_size": 8.5, "mean_absolute_difference_in_changes_between_members_as_percent_of_their_mean_size": 4.2}}}, {"quantity": "the classical barrier to capturing an electron, in eV, where the level is in the gap and the curves give one under 2.5", "methods_and_checks": ["DFT, in supercells of 120 to 224 sites, with the screened hybrid HSE06, r²SCAN with 1/ε∞ of exact exchange (DD-r²SCAN), the middle-range hybrid HISS and plain r²SCAN. Each has its own band edges and its own curves, along the line between the two charges' minima. A small v is a vacancy. These missed their lab check: half of 16 in HSE06 were 0.12 to 2.3 eV where the measured activation energy is under 0.09, so a high one doesn't show that the real capture is slow."], "members": [{"member": "(+2/+1)", "note": "+1 is never the stable charge. Its own record has further notes. HSE06's is not found, as the level stops moving."}, {"member": "(+1/0)", "note": "+1 is never the stable charge."}, {"member": "(0/-1)", "note": "HSE06's, DD-r²SCAN's and r²SCAN's rest on an extended curve.", "HSE06": 0.01, "DD-r²SCAN": 0.03, "HISS": 0.0, "r²SCAN": 0.07}, {"member": "(-1/-2)", "note": "Its own record has further notes.", "HSE06": 0.05, "DD-r²SCAN": 0.0, "HISS": 0.03}]}, {"quantity": "the classical barrier to capturing a hole, in eV, where the level is in the gap and the curves give one under 2.5", "methods_and_checks": ["DFT, in supercells of 120 to 224 sites, with the screened hybrid HSE06, r²SCAN with 1/ε∞ of exact exchange (DD-r²SCAN), the middle-range hybrid HISS and plain r²SCAN. Each has its own band edges and its own curves, along the line between the two charges' minima. A small v is a vacancy. These missed their lab check: half of 16 in HSE06 were 0.12 to 2.3 eV where the measured activation energy is under 0.09, so a high one doesn't show that the real capture is slow."], "members": [{"member": "(+2/+1)", "note": "+1 is never the stable charge. Its own record has further notes.", "r²SCAN": 0.02}, {"member": "(+1/0)", "note": "+1 is never the stable charge."}, {"member": "(0/-1)", "note": "HSE06's is over 2.5."}, {"member": "(-1/-2)", "note": "Its own record has further notes. HSE06's is over 2.5."}]}]}